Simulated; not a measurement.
{"formula": "Y2Co3Al9", "space_group": "Cmcm", "property": "Raman spectrum", "method": {"name": "harmonic modes at Γ, from force constants by perturbation theory in r²SCAN", "program": "The DFT code, with our own scripts for the modes and their symmetries", "known_error": "In our tests on 8 metals, half of 23 measured Raman lines were met within 2.1%, but three were 13 to 15% off."}, "notes": ["The lines' areas aren't calculated.", "The k-points can move a metal's low modes far: in our tests a denser mesh raised one by half in one metal, and made a large imaginary one real in another."], "caution": "Some of these results are doubtful; see the notes after them.", "structure": {"cell": {"a": 12.646, "b": 7.432, "c": 9.242}, "sites": [["Y", "8g", 0.1597, 0.1676, 0.25], ["Co", "4a", 0, 0, 0], ["Co", "8e", 0.329, 0, 0], ["Al", "4c", 0, 0.8736, 0.25], ["Al", "8f", 0, 0.3321, 0.0374], ["Al", "8g", 0.1073, 0.5538, 0.25], ["Al", "16h", 0.1688, 0.1667, 0.571]], "relaxed_in": "r²SCAN", "starting_structure": "a measured one from the Crystallography Open Database"}, "values": {"lines_allowed_by_symmetry": 39, "strongest_line_cm-1": null, "strongest_line_percent_of_area": null, "strongest_line_efficiency_1e-9_per_cm_per_sr": null, "total_efficiency_1e-9_per_cm_per_sr": null, "lines": [{"frequency_cm-1": 115, "symmetry": "B1g", "kinetic_energy_and_motion": "Y 66%, Al 27%"}, {"frequency_cm-1": 122, "symmetry": "Ag", "kinetic_energy_and_motion": "Y 74%, Al 25%"}, {"frequency_cm-1": 130, "symmetry": "Ag", "kinetic_energy_and_motion": "Y 67%, Al 31%"}, {"frequency_cm-1": 141, "symmetry": "B1g", "kinetic_energy_and_motion": "Y 82%, Al 16%"}, {"frequency_cm-1": 151, "symmetry": "B2g", "kinetic_energy_and_motion": "Y 86%"}, {"frequency_cm-1": 160, "symmetry": "B3g", "kinetic_energy_and_motion": "Y 75%, Al 24%"}, {"frequency_cm-1": 163, "symmetry": "B2g", "kinetic_energy_and_motion": "Co 75%, Al 25%"}, {"frequency_cm-1": 181, "symmetry": "B3g", "kinetic_energy_and_motion": "Al 85%"}, {"frequency_cm-1": 185, "symmetry": "Ag", "kinetic_energy_and_motion": "Al 74%, Y 24%"}, {"frequency_cm-1": 201, "symmetry": "B1g", "kinetic_energy_and_motion": "Co 83%"}, {"frequency_cm-1": 204, "symmetry": "B1g", "kinetic_energy_and_motion": "Al 68%, Co 23%"}, {"frequency_cm-1": 205, "symmetry": "B2g", "kinetic_energy_and_motion": "Co 74%, Al 23%"}, {"frequency_cm-1": 217, "symmetry": "B1g", "kinetic_energy_and_motion": "Co 64%, Al 35%"}, {"frequency_cm-1": 222, "symmetry": "B3g", "kinetic_energy_and_motion": "Co 87%"}, {"frequency_cm-1": 227, "symmetry": "Ag", "kinetic_energy_and_motion": "Co 84%"}, {"frequency_cm-1": 241, "symmetry": "B2g", "kinetic_energy_and_motion": "Al 72%, Co 27%"}, {"frequency_cm-1": 249, "symmetry": "B1g", "kinetic_energy_and_motion": "Al 92%"}, {"frequency_cm-1": 260, "symmetry": "B1g", "kinetic_energy_and_motion": "Al 82%"}, {"frequency_cm-1": 263, "symmetry": "B2g", "kinetic_energy_and_motion": "Al 94%"}, {"frequency_cm-1": 264, "symmetry": "B3g", "kinetic_energy_and_motion": "Al 91%"}, {"frequency_cm-1": 267, "symmetry": "Ag", "kinetic_energy_and_motion": "Al 80%, Y 16%"}, {"frequency_cm-1": 275, "symmetry": "B1g", "kinetic_energy_and_motion": "Al 81%, Y 15%"}, {"frequency_cm-1": 279, "symmetry": "B3g", "kinetic_energy_and_motion": "Al 96%"}, {"frequency_cm-1": 281, "symmetry": "Ag", "kinetic_energy_and_motion": "Al 98%"}, {"frequency_cm-1": 303, "symmetry": "B3g", "kinetic_energy_and_motion": "Al 99%"}, {"frequency_cm-1": 306, "symmetry": "Ag", "kinetic_energy_and_motion": "Al 94%"}, {"frequency_cm-1": 314, "symmetry": "B2g", "kinetic_energy_and_motion": "Al 85%"}, {"frequency_cm-1": 318, "symmetry": "B1g", "kinetic_energy_and_motion": "Al 96%"}, {"frequency_cm-1": 323, "symmetry": "Ag", "kinetic_energy_and_motion": "Al 93%"}, {"frequency_cm-1": 333, "symmetry": "B3g", "kinetic_energy_and_motion": "Al 97%"}, {"frequency_cm-1": 348, "symmetry": "Ag", "kinetic_energy_and_motion": "Al 93%"}, {"frequency_cm-1": 352, "symmetry": "B2g", "kinetic_energy_and_motion": "Al 91%"}, {"frequency_cm-1": 354, "symmetry": "B1g", "kinetic_energy_and_motion": "Al 97%"}, {"frequency_cm-1": 359, "symmetry": "B2g", "kinetic_energy_and_motion": "Al 99%"}, {"frequency_cm-1": 362, "symmetry": "Ag", "kinetic_energy_and_motion": "Al 99%"}, {"frequency_cm-1": 372, "symmetry": "B3g", "kinetic_energy_and_motion": "Al 97%"}, {"frequency_cm-1": 392, "symmetry": "B1g", "kinetic_energy_and_motion": "Al 98%"}, {"frequency_cm-1": 400, "symmetry": "Ag", "kinetic_energy_and_motion": "Al 99%"}, {"frequency_cm-1": 403, "symmetry": "B3g", "kinetic_energy_and_motion": "Al 100%"}], "optical_modes_by_where_symmetry_allows_them": {"Raman": "11Ag + 11B1g + 8B2g + 9B3g", "infrared": "11B1u + 13B2u + 10B3u", "neither Raman nor infrared": "8Au"}}, "ground_state": {"method": "r²SCAN", "program": "dft", "energy_above_hull_meV_per_atom": 0, "magnetic_order": "none"}, "notes_on_the_results": {"notes": ["In r²SCAN the crystal has no gap, so any laser would be in resonance.", "A separate calculation of its harmonic spectrum, by frozen waves, found no imaginary mode at its own wavevectors."]}, "run_times": {"this_property": ["r²SCAN DFPT Γ-point phonons with their ground state (28 atoms, 240 k-points): 2.1 h on 16 vCPUs (Intel Xeon)."]}}